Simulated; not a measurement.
{"series": "A film of a tetragonal (P4mm) perovskite-type crystal (001), 17 cation planes thick, ending in BO₂, at the polar bulk's lattice, between SrO-ended SrRuO₃(001) electrodes, with Hf in place of all the outermost cations at the top face", "what_changes": "the film", "about": "These values are gathered from the members' own records, and the series may have further members that aren't given here. A pair of members is compared in the methods that have both. The methods disagree on it if two put it in opposite orders, each by more than any stated margin, and it's otherwise too close to tell if one is within that margin. Signs are counted likewise. A percentage is null where the mean size is within the margin. Agreement between methods doesn't show that they're right.", "quantities": [{"quantity": "the electron barrier at the top electrode, with the polarisation pointing towards it, with HSE06's band edges, in eV", "methods_and_checks": ["Each is a shorted, periodic stack at 0 K, relaxed in r²SCAN+rVV10 in VASP from one domain, with interfaces that the learned potential PET-MAD proposed. The other methods are single points on that structure. The electrodes are strained onto the film, by amounts and in cells that can differ between members. An alloy is one ordered arrangement. A stack with an electrode of pure Fe, Co or Ni has collinear spin, and any other has no spin, even if it's magnetic. A barrier is the distance from the Fermi level to the film's band edge, extrapolated to its outermost cations along the straight line of the electrostatic potential at its middle's atoms, whose slope is the field. In a polar (001) fluorite that line is fitted with a tail from each face, which falls to 31% a plane, so its field is the one that the middle would have without the faces' distortions. The values with HSE06's edges are r²SCAN+rVV10's, moved by HSE06's shift of the edge in the film's bulk, so for one bulk their changes are r²SCAN+rVV10's own. These ideal interfaces miss our marks against measured ones, which are rough, oxidised and full of defects. Our 52 barriers with HSE06's edges are a mean of 0.6 eV (28%) off, counting three that we couldn't calculate as wholly wrong, and their changes between electrodes 0.47 eV (94%), with 71% of signs right. In GaN the Fermi level always came out too near the valence band, by up to 1.2 eV. In our own tests, HSE06 in the whole stack differed from its edges alone by a mean of 0.15 eV, and by up to 0.7 (25%). An electrode twice as thick moved two stacks' barriers by up to 0.07 eV (3%), and Quantum ESPRESSO matched VASP's PBEsol barriers to a mean of 0.01 eV (under 1%). Faces of nearly the same energy can have very different barriers, and the search can miss a lower one. Between HfO₂, Hf₀.₅Zr₀.₅O₂ and ZrO₂ on one electrode, beyond the usual shift between those films, 30% of the barriers differed by over 0.25 eV (14% of their mean), and the worst by 2.5 eV, which can reverse the change on switching. So such a difference may come from the face that was found, and not from the film or electrode."], "members": [{"member": "BaTiO₃", "note": "Its cell has 16 Å², with an electrode strained by up to 1%. It has doubts on spin and a band edge that may pin a lower method."}, {"member": "PbTiO₃", "note": "Its cell has 15 Å², with an electrode strained by up to 1%. It has doubts on the k-mesh, spin and carriers that may spill into the film in r²SCAN+rVV10. ", "HSE06's edges on r²SCAN+rVV10's line-up": 0.71}]}, {"quantity": "the electron barrier at the top electrode, with the polarisation pointing towards it, in eV", "methods_and_checks": ["Each is a shorted, periodic stack at 0 K, relaxed in r²SCAN+rVV10 in VASP from one domain, with interfaces that the learned potential PET-MAD proposed. The other methods are single points on that structure. The electrodes are strained onto the film, by amounts and in cells that can differ between members. An alloy is one ordered arrangement. A stack with an electrode of pure Fe, Co or Ni has collinear spin, and any other has no spin, even if it's magnetic. A barrier is the distance from the Fermi level to the film's band edge, extrapolated to its outermost cations along the straight line of the electrostatic potential at its middle's atoms, whose slope is the field. In a polar (001) fluorite that line is fitted with a tail from each face, which falls to 31% a plane, so its field is the one that the middle would have without the faces' distortions. These ideal interfaces miss our marks against measured ones, which are rough, oxidised and full of defects. Our 52 barriers with HSE06's edges are a mean of 0.6 eV (28%) off, counting three that we couldn't calculate as wholly wrong, and their changes between electrodes 0.47 eV (94%), with 71% of signs right. In GaN the Fermi level always came out too near the valence band, by up to 1.2 eV. In our own tests, HSE06 in the whole stack differed from its edges alone by a mean of 0.15 eV, and by up to 0.7 (25%). An electrode twice as thick moved two stacks' barriers by up to 0.07 eV (3%), and Quantum ESPRESSO matched VASP's PBEsol barriers to a mean of 0.01 eV (under 1%). Faces of nearly the same energy can have very different barriers, and the search can miss a lower one. Between HfO₂, Hf₀.₅Zr₀.₅O₂ and ZrO₂ on one electrode, beyond the usual shift between those films, 30% of the barriers differed by over 0.25 eV (14% of their mean), and the worst by 2.5 eV, which can reverse the change on switching. So such a difference may come from the face that was found, and not from the film or electrode."], "members": [{"member": "BaTiO₃", "note": "Its cell has 16 Å², with an electrode strained by up to 1%. It has doubts on spin and a band edge that may pin a lower method.", "r²SCAN+rVV10": 0.42, "PBEsol": 0.14, "LDA": 0.1, "RPBE": 0.2, "TASK": 0.55}, {"member": "PbTiO₃", "note": "Its cell has 15 Å², with an electrode strained by up to 1%. It has doubts on the k-mesh, spin and carriers that may spill into the film in r²SCAN+rVV10. ", "r²SCAN+rVV10": 0.19, "PBEsol": -0.08, "LDA": -0.14, "RPBE": -0.01, "TASK": 0.3}], "agreement": {"margin": 0.05, "all methods": {"on_each_member's_sign": {"agree": 1, "disagree": 1}, "on_each_pair's_order": {"agree": 1, "disagree": 0}}, "PBEsol against r²SCAN+rVV10": {"on_each_member's_sign": {"agree": 1, "disagree": 1}, "on_each_pair's_order": {"agree": 1, "disagree": 0}, "mean_difference": -0.275, "mean_absolute_difference_as_percent_of_the_mean_size": 90.2, "mean_absolute_difference_in_changes_between_members_as_percent_of_their_mean_size": 4.3}, "LDA against r²SCAN+rVV10": {"on_each_member's_sign": {"agree": 1, "disagree": 1}, "on_each_pair's_order": {"agree": 1, "disagree": 0}, "mean_difference": -0.325, "mean_absolute_difference_as_percent_of_the_mean_size": 106.6, "mean_absolute_difference_in_changes_between_members_as_percent_of_their_mean_size": 4.3}, "RPBE against r²SCAN+rVV10": {"on_each_member's_sign": {"agree": 1, "disagree": 0, "too_close_to_tell": 1}, "on_each_pair's_order": {"agree": 1, "disagree": 0}, "mean_absolute_difference_as_percent_of_the_mean_size": 68.9, "mean_absolute_difference_in_changes_between_members_as_percent_of_their_mean_size": 8.7}, "TASK against r²SCAN+rVV10": {"on_each_member's_sign": {"agree": 2, "disagree": 0}, "on_each_pair's_order": {"agree": 1, "disagree": 0}, "mean_difference": 0.12, "mean_absolute_difference_as_percent_of_the_mean_size": 39.3, "mean_absolute_difference_in_changes_between_members_as_percent_of_their_mean_size": 8.7}}}, {"quantity": "the electron barrier at the top electrode, with the polarisation pointing away from it, with HSE06's band edges, in eV", "methods_and_checks": ["Each is a shorted, periodic stack at 0 K, relaxed in r²SCAN+rVV10 in VASP from one domain, with interfaces that the learned potential PET-MAD proposed. The other methods are single points on that structure. The electrodes are strained onto the film, by amounts and in cells that can differ between members. An alloy is one ordered arrangement. A stack with an electrode of pure Fe, Co or Ni has collinear spin, and any other has no spin, even if it's magnetic. A barrier is the distance from the Fermi level to the film's band edge, extrapolated to its outermost cations along the straight line of the electrostatic potential at its middle's atoms, whose slope is the field. In a polar (001) fluorite that line is fitted with a tail from each face, which falls to 31% a plane, so its field is the one that the middle would have without the faces' distortions. The values with HSE06's edges are r²SCAN+rVV10's, moved by HSE06's shift of the edge in the film's bulk, so for one bulk their changes are r²SCAN+rVV10's own. These ideal interfaces miss our marks against measured ones, which are rough, oxidised and full of defects. Our 52 barriers with HSE06's edges are a mean of 0.6 eV (28%) off, counting three that we couldn't calculate as wholly wrong, and their changes between electrodes 0.47 eV (94%), with 71% of signs right. In GaN the Fermi level always came out too near the valence band, by up to 1.2 eV. In our own tests, HSE06 in the whole stack differed from its edges alone by a mean of 0.15 eV, and by up to 0.7 (25%). An electrode twice as thick moved two stacks' barriers by up to 0.07 eV (3%), and Quantum ESPRESSO matched VASP's PBEsol barriers to a mean of 0.01 eV (under 1%). Faces of nearly the same energy can have very different barriers, and the search can miss a lower one. Between HfO₂, Hf₀.₅Zr₀.₅O₂ and ZrO₂ on one electrode, beyond the usual shift between those films, 30% of the barriers differed by over 0.25 eV (14% of their mean), and the worst by 2.5 eV, which can reverse the change on switching. So such a difference may come from the face that was found, and not from the film or electrode."], "members": [{"member": "BaTiO₃", "note": "Its cell has 16 Å², with an electrode strained by up to 1%. It has doubts on spin and a band edge that may pin a lower method.", "HSE06's edges on r²SCAN+rVV10's line-up": 1.41}, {"member": "PbTiO₃", "note": "Its cell has 15 Å², with an electrode strained by up to 1%. It has doubts on the k-mesh, spin and carriers that may spill into the film in r²SCAN+rVV10. ", "HSE06's edges on r²SCAN+rVV10's line-up": 1.54}]}, {"quantity": "the electron barrier at the top electrode, with the polarisation pointing away from it, in eV", "methods_and_checks": ["Each is a shorted, periodic stack at 0 K, relaxed in r²SCAN+rVV10 in VASP from one domain, with interfaces that the learned potential PET-MAD proposed. The other methods are single points on that structure. The electrodes are strained onto the film, by amounts and in cells that can differ between members. An alloy is one ordered arrangement. A stack with an electrode of pure Fe, Co or Ni has collinear spin, and any other has no spin, even if it's magnetic. A barrier is the distance from the Fermi level to the film's band edge, extrapolated to its outermost cations along the straight line of the electrostatic potential at its middle's atoms, whose slope is the field. In a polar (001) fluorite that line is fitted with a tail from each face, which falls to 31% a plane, so its field is the one that the middle would have without the faces' distortions. These ideal interfaces miss our marks against measured ones, which are rough, oxidised and full of defects. Our 52 barriers with HSE06's edges are a mean of 0.6 eV (28%) off, counting three that we couldn't calculate as wholly wrong, and their changes between electrodes 0.47 eV (94%), with 71% of signs right. In GaN the Fermi level always came out too near the valence band, by up to 1.2 eV. In our own tests, HSE06 in the whole stack differed from its edges alone by a mean of 0.15 eV, and by up to 0.7 (25%). An electrode twice as thick moved two stacks' barriers by up to 0.07 eV (3%), and Quantum ESPRESSO matched VASP's PBEsol barriers to a mean of 0.01 eV (under 1%). Faces of nearly the same energy can have very different barriers, and the search can miss a lower one. Between HfO₂, Hf₀.₅Zr₀.₅O₂ and ZrO₂ on one electrode, beyond the usual shift between those films, 30% of the barriers differed by over 0.25 eV (14% of their mean), and the worst by 2.5 eV, which can reverse the change on switching. So such a difference may come from the face that was found, and not from the film or electrode."], "members": [{"member": "BaTiO₃", "note": "Its cell has 16 Å², with an electrode strained by up to 1%. It has doubts on spin and a band edge that may pin a lower method.", "r²SCAN+rVV10": 1.02, "PBEsol": 0.72, "LDA": 0.68, "TASK": 1.25}, {"member": "PbTiO₃", "note": "Its cell has 15 Å², with an electrode strained by up to 1%. It has doubts on the k-mesh, spin and carriers that may spill into the film in r²SCAN+rVV10. ", "r²SCAN+rVV10": 1.01, "PBEsol": 0.74, "LDA": 0.69, "RPBE": 0.8, "TASK": 1.22}]}, {"quantity": "the upward polarisation in the film's middle, as a share of the bulk's at the same strain, after relaxing from the upward state", "methods_and_checks": ["Each is a shorted, periodic stack at 0 K, relaxed in r²SCAN+rVV10 in VASP from one domain, with interfaces that the learned potential PET-MAD proposed. The other methods are single points on that structure. The electrodes are strained onto the film, by amounts and in cells that can differ between members. An alloy is one ordered arrangement. A stack with an electrode of pure Fe, Co or Ni has collinear spin, and any other has no spin, even if it's magnetic. The barriers' changes on switching also miss our mark. Eight are a mean of 0.7 eV (130%) from measured ones, which is worse than guessing no change. SrRuO₃'s screening length on BaTiO₃ is 2.1 and 3.4 times two measured ones. An electrode twice as thick moved two stacks' changes by 0.05 eV (14 and 10%). Faces of nearly the same energy can have very different barriers, and the search can miss a lower one. Between HfO₂, Hf₀.₅Zr₀.₅O₂ and ZrO₂ on one electrode, beyond the usual shift between those films, 30% of the barriers differed by over 0.25 eV (14% of their mean), and the worst by 2.5 eV, which can reverse the change on switching. So such a difference may come from the face that was found, and not from the film or electrode."], "members": [{"member": "BaTiO₃", "note": "Its cell has 16 Å², with an electrode strained by up to 1%. It has doubts on spin and a band edge that may pin a lower method.", "r²SCAN+rVV10": 0.68}, {"member": "PbTiO₃", "note": "Its cell has 15 Å², with an electrode strained by up to 1%. It has doubts on the k-mesh, spin and carriers that may spill into the film in r²SCAN+rVV10. ", "r²SCAN+rVV10": 0.65}]}, {"quantity": "the downward polarisation in the film's middle, as a share of the bulk's at the same strain, after relaxing from the downward state", "methods_and_checks": ["Each is a shorted, periodic stack at 0 K, relaxed in r²SCAN+rVV10 in VASP from one domain, with interfaces that the learned potential PET-MAD proposed. The other methods are single points on that structure. The electrodes are strained onto the film, by amounts and in cells that can differ between members. An alloy is one ordered arrangement. A stack with an electrode of pure Fe, Co or Ni has collinear spin, and any other has no spin, even if it's magnetic. The barriers' changes on switching also miss our mark. Eight are a mean of 0.7 eV (130%) from measured ones, which is worse than guessing no change. SrRuO₃'s screening length on BaTiO₃ is 2.1 and 3.4 times two measured ones. An electrode twice as thick moved two stacks' changes by 0.05 eV (14 and 10%). Faces of nearly the same energy can have very different barriers, and the search can miss a lower one. Between HfO₂, Hf₀.₅Zr₀.₅O₂ and ZrO₂ on one electrode, beyond the usual shift between those films, 30% of the barriers differed by over 0.25 eV (14% of their mean), and the worst by 2.5 eV, which can reverse the change on switching. So such a difference may come from the face that was found, and not from the film or electrode."], "members": [{"member": "BaTiO₃", "note": "Its cell has 16 Å², with an electrode strained by up to 1%. It has doubts on spin and a band edge that may pin a lower method.", "r²SCAN+rVV10": 0.72}, {"member": "PbTiO₃", "note": "Its cell has 15 Å², with an electrode strained by up to 1%. It has doubts on the k-mesh, spin and carriers that may spill into the film in r²SCAN+rVV10. ", "r²SCAN+rVV10": 0.69}]}, {"quantity": "the top electrode's electron barrier with the polarisation pointing away from it, less that with it pointing towards it, in eV", "methods_and_checks": ["Each is a shorted, periodic stack at 0 K, relaxed in r²SCAN+rVV10 in VASP from one domain, with interfaces that the learned potential PET-MAD proposed. The other methods are single points on that structure. The electrodes are strained onto the film, by amounts and in cells that can differ between members. An alloy is one ordered arrangement. A stack with an electrode of pure Fe, Co or Ni has collinear spin, and any other has no spin, even if it's magnetic. A barrier is the distance from the Fermi level to the film's band edge, extrapolated to its outermost cations along the straight line of the electrostatic potential at its middle's atoms, whose slope is the field. In a polar (001) fluorite that line is fitted with a tail from each face, which falls to 31% a plane, so its field is the one that the middle would have without the faces' distortions. A cubic electrode on a perovskite starts from one registry in both polarities, and otherwise each polarity has its own lowest interfaces. A change in their bonding can outweigh the imperfect screening, and reverse the sign. The barriers' changes on switching also miss our mark. Eight are a mean of 0.7 eV (130%) from measured ones, which is worse than guessing no change. SrRuO₃'s screening length on BaTiO₃ is 2.1 and 3.4 times two measured ones. An electrode twice as thick moved two stacks' changes by 0.05 eV (14 and 10%). Faces of nearly the same energy can have very different barriers, and the search can miss a lower one. Between HfO₂, Hf₀.₅Zr₀.₅O₂ and ZrO₂ on one electrode, beyond the usual shift between those films, 30% of the barriers differed by over 0.25 eV (14% of their mean), and the worst by 2.5 eV, which can reverse the change on switching. So such a difference may come from the face that was found, and not from the film or electrode."], "members": [{"member": "BaTiO₃", "note": "Its cell has 16 Å², with an electrode strained by up to 1%. It has doubts on spin and a band edge that may pin a lower method.", "r²SCAN+rVV10": 0.59, "PBEsol": 0.58, "LDA": 0.59, "RPBE": 0.6, "TASK": 0.7}, {"member": "PbTiO₃", "note": "Its cell has 15 Å², with an electrode strained by up to 1%. It has doubts on the k-mesh, spin and carriers that may spill into the film in r²SCAN+rVV10. "}]}, {"quantity": "the top electrode's effective screening length, in Å", "methods_and_checks": ["Each is a shorted, periodic stack at 0 K, relaxed in r²SCAN+rVV10 in VASP from one domain, with interfaces that the learned potential PET-MAD proposed. The other methods are single points on that structure. The electrodes are strained onto the film, by amounts and in cells that can differ between members. An alloy is one ordered arrangement. A stack with an electrode of pure Fe, Co or Ni has collinear spin, and any other has no spin, even if it's magnetic. A barrier is the distance from the Fermi level to the film's band edge, extrapolated to its outermost cations along the straight line of the electrostatic potential at its middle's atoms, whose slope is the field. In a polar (001) fluorite that line is fitted with a tail from each face, which falls to 31% a plane, so its field is the one that the middle would have without the faces' distortions. The effective screening length is ε₀ times the barrier's change on switching, over the displacement field's. A cubic electrode on a perovskite starts from one registry in both polarities, and otherwise each polarity has its own lowest interfaces. A change in their bonding can outweigh the imperfect screening, and reverse the sign. The barriers' changes on switching also miss our mark. Eight are a mean of 0.7 eV (130%) from measured ones, which is worse than guessing no change. SrRuO₃'s screening length on BaTiO₃ is 2.1 and 3.4 times two measured ones. An electrode twice as thick moved two stacks' changes by 0.05 eV (14 and 10%). Faces of nearly the same energy can have very different barriers, and the search can miss a lower one. Between HfO₂, Hf₀.₅Zr₀.₅O₂ and ZrO₂ on one electrode, beyond the usual shift between those films, 30% of the barriers differed by over 0.25 eV (14% of their mean), and the worst by 2.5 eV, which can reverse the change on switching. So such a difference may come from the face that was found, and not from the film or electrode."], "members": [{"member": "BaTiO₃", "note": "Its cell has 16 Å², with an electrode strained by up to 1%. It has doubts on spin and a band edge that may pin a lower method.", "r²SCAN+rVV10": 0.115}, {"member": "PbTiO₃", "note": "Its cell has 15 Å², with an electrode strained by up to 1%. It has doubts on the k-mesh, spin and carriers that may spill into the film in r²SCAN+rVV10. "}]}, {"quantity": "the built-in voltage, as the top's electron barrier less the bottom's at no displacement field, in V", "methods_and_checks": ["Each is a shorted, periodic stack at 0 K, relaxed in r²SCAN+rVV10 in VASP from one domain, with interfaces that the learned potential PET-MAD proposed. The other methods are single points on that structure. The electrodes are strained onto the film, by amounts and in cells that can differ between members. An alloy is one ordered arrangement. A stack with an electrode of pure Fe, Co or Ni has collinear spin, and any other has no spin, even if it's magnetic. A barrier is the distance from the Fermi level to the film's band edge, extrapolated to its outermost cations along the straight line of the electrostatic potential at its middle's atoms, whose slope is the field. In a polar (001) fluorite that line is fitted with a tail from each face, which falls to 31% a plane, so its field is the one that the middle would have without the faces' distortions. The four built-in voltages that we checked against measurements were a mean of 1.3 V (about 190%) off, and two had the wrong sign. Faces of nearly the same energy can have very different barriers, and the search can miss a lower one. Between HfO₂, Hf₀.₅Zr₀.₅O₂ and ZrO₂ on one electrode, beyond the usual shift between those films, 30% of the barriers differed by over 0.25 eV (14% of their mean), and the worst by 2.5 eV, which can reverse the change on switching. So such a difference may come from the face that was found, and not from the film or electrode."], "members": [{"member": "BaTiO₃", "note": "Its cell has 16 Å², with an electrode strained by up to 1%. It has doubts on spin and a band edge that may pin a lower method.", "r²SCAN+rVV10": -0.03, "PBEsol": -0.08, "LDA": -0.08, "RPBE": -0.07, "TASK": -0.04}, {"member": "PbTiO₃", "note": "Its cell has 15 Å², with an electrode strained by up to 1%. It has doubts on the k-mesh, spin and carriers that may spill into the film in r²SCAN+rVV10. "}]}, {"quantity": "the energy polarised upwards less downwards, in J/m²", "methods_and_checks": ["Each is a shorted, periodic stack at 0 K, relaxed in r²SCAN+rVV10 in VASP from one domain, with interfaces that the learned potential PET-MAD proposed. The other methods are single points on that structure. The electrodes are strained onto the film, by amounts and in cells that can differ between members. An alloy is one ordered arrangement. A stack with an electrode of pure Fe, Co or Ni has collinear spin, and any other has no spin, even if it's magnetic. These energies have no measured values to be checked against. Faces of nearly the same energy can have very different barriers, and the search can miss a lower one. Between HfO₂, Hf₀.₅Zr₀.₅O₂ and ZrO₂ on one electrode, beyond the usual shift between those films, 30% of the barriers differed by over 0.25 eV (14% of their mean), and the worst by 2.5 eV, which can reverse the change on switching. So such a difference may come from the face that was found, and not from the film or electrode."], "members": [{"member": "BaTiO₃", "note": "Its cell has 16 Å², with an electrode strained by up to 1%. It has doubts on spin and a band edge that may pin a lower method.", "r²SCAN+rVV10": 0.04, "PBEsol": 0.03, "LDA": 0.03, "RPBE": 0.04}, {"member": "PbTiO₃", "note": "Its cell has 15 Å², with an electrode strained by up to 1%. It has doubts on the k-mesh, spin and carriers that may spill into the film in r²SCAN+rVV10. ", "r²SCAN+rVV10": 0.36, "PBEsol": 0.38, "LDA": 0.44, "RPBE": 0.27}], "agreement": {"margin": 0.03, "all methods": {"on_each_member's_sign": {"agree": 1, "disagree": 0, "too_close_to_tell": 1}, "on_each_pair's_order": {"agree": 1, "disagree": 0}}, "PBEsol against r²SCAN+rVV10": {"on_each_member's_sign": {"agree": 1, "disagree": 0, "too_close_to_tell": 1}, "on_each_pair's_order": {"agree": 1, "disagree": 0}, "mean_difference": 0.005, "mean_absolute_difference_as_percent_of_the_mean_size": 7.5, "mean_absolute_difference_in_changes_between_members_as_percent_of_their_mean_size": 9.4}, "LDA against r²SCAN+rVV10": {"on_each_member's_sign": {"agree": 1, "disagree": 0, "too_close_to_tell": 1}, "on_each_pair's_order": {"agree": 1, "disagree": 0}, "mean_difference": 0.035, "mean_absolute_difference_as_percent_of_the_mean_size": 22.5, "mean_absolute_difference_in_changes_between_members_as_percent_of_their_mean_size": 28.1}, "RPBE against r²SCAN+rVV10": {"on_each_member's_sign": {"agree": 2, "disagree": 0}, "on_each_pair's_order": {"agree": 1, "disagree": 0}, "mean_difference": -0.045, "mean_absolute_difference_as_percent_of_the_mean_size": 22.5, "mean_absolute_difference_in_changes_between_members_as_percent_of_their_mean_size": 28.1}}}]}